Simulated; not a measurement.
{"formula": "Ca2MgCrN4", "space_group": "Pmn2_1", "property": "Raman spectrum", "method": {"name": "harmonic modes at Γ, from force constants, Born charges and Raman tensors by perturbation theory in r²SCAN, with Placzek's formula for a powder's areas at 532 nm and 300 K, off resonance", "program": "The DFT code, with our own scripts for the modes, their symmetries and their areas", "known_error": "In our tests on 40 insulators, half of 110 measured Raman lines were met within 1.4%, and nine in ten within 7%; the line of largest area was the one that is measured strongest in 8 of 10 crystals (whose spectra we took from memory), and no efficiency was set against a measured one."}, "notes": ["Strongest means of largest area. Widths aren't calculated, and a narrow line may stand taller.", "Only a few kinds of bond are examined in naming a mode's motion, so it may also stretch others.", "Stability away from Γ wasn't calculated.", "The remaining notes are on the crystal's structure and ground state.", "The gap in r²SCAN is typically 20 to 30% too narrow, by our tests."], "caution": "Some of these results are doubtful; see the notes after them.", "values": {"lines_allowed_by_symmetry": 45, "strongest_line_cm-1": 891, "strongest_line_percent_of_area": 14, "strongest_line_efficiency_1e-9_per_cm_per_sr": 230, "total_efficiency_1e-9_per_cm_per_sr": 1600, "lines": [{"frequency_cm-1": 108, "symmetry": "A2", "area_percent_of_strongest": "<1", "kinetic_energy_and_motion": "Ca 74%, N 21%"}, {"frequency_cm-1": 125, "symmetry": "A1", "area_percent_of_strongest": 55, "kinetic_energy_and_motion": "Ca 49%, N 31%"}, {"frequency_cm-1": 147, "symmetry": "A2", "area_percent_of_strongest": 2, "kinetic_energy_and_motion": "Ca 72%"}, {"frequency_cm-1": 148, "symmetry": "B1", "area_percent_of_strongest": 8, "kinetic_energy_and_motion": "Ca 81%, N 16%"}, {"frequency_cm-1": 171, "symmetry": "A2", "area_percent_of_strongest": "<1", "kinetic_energy_and_motion": "N 33%, Mg 29%, Ca 24%"}, {"frequency_cm-1": 183, "symmetry": "B2", "area_percent_of_strongest": 2, "kinetic_energy_and_motion": "Ca 75%"}, {"frequency_cm-1": 189, "symmetry": "B2", "area_percent_of_strongest": "<1", "kinetic_energy_and_motion": "N 37%, Cr 26%, Ca 23%"}, {"frequency_cm-1": 199, "symmetry": "B1", "area_percent_of_strongest": 10, "kinetic_energy_and_motion": "Ca 84%"}, {"frequency_cm-1": 199, "symmetry": "A1", "area_percent_of_strongest": 21, "kinetic_energy_and_motion": "Cr 29%, N 26%, Ca 24%"}, {"frequency_cm-1": 208, "symmetry": "A2", "area_percent_of_strongest": 5, "kinetic_energy_and_motion": "Ca 72%"}, {"frequency_cm-1": 224, "symmetry": "A1", "area_percent_of_strongest": 19, "kinetic_energy_and_motion": "Ca 58%, N 23%, Cr 17%"}, {"frequency_cm-1": 227, "symmetry": "B1", "area_percent_of_strongest": 4, "kinetic_energy_and_motion": "Ca 57%, Mg 21%"}, {"frequency_cm-1": 244, "symmetry": "B2", "area_percent_of_strongest": "<1", "kinetic_energy_and_motion": "N 44%, Ca 28%"}, {"frequency_cm-1": 288, "symmetry": "B1", "area_percent_of_strongest": 5, "kinetic_energy_and_motion": "Mg 55%, N 21%, Cr 18%; stretches Mg–N"}, {"frequency_cm-1": 295, "symmetry": "A2", "area_percent_of_strongest": 3, "kinetic_energy_and_motion": "Mg 42%, Ca 24%, Cr 19%"}, {"frequency_cm-1": 300, "symmetry": "B2", "area_percent_of_strongest": 4, "kinetic_energy_and_motion": "Ca 51%, Cr 22%"}, {"frequency_cm-1": 304, "symmetry": "A1", "area_percent_of_strongest": 4, "kinetic_energy_and_motion": "Ca 60%, Mg 17%, Cr 16%"}, {"frequency_cm-1": 310, "symmetry": "B2", "area_percent_of_strongest": 7, "kinetic_energy_and_motion": "Ca 46%, Mg 29%, N 21%"}, {"frequency_cm-1": 321, "symmetry": "A1", "area_percent_of_strongest": 55, "kinetic_energy_and_motion": "Ca 40%, Mg 39%, N 17%"}, {"frequency_cm-1": 329, "symmetry": "A2", "area_percent_of_strongest": 2, "kinetic_energy_and_motion": "N 73%, Ca 15%"}, {"frequency_cm-1": 346, "symmetry": "B1", "area_percent_of_strongest": 19, "kinetic_energy_and_motion": "N 87%; turns CrN₄ groups"}, {"frequency_cm-1": 353, "symmetry": "B2", "area_percent_of_strongest": 8, "kinetic_energy_and_motion": "Mg 62%, Ca 16%"}, {"frequency_cm-1": 355, "symmetry": "A1", "area_percent_of_strongest": 7, "kinetic_energy_and_motion": "Mg 58%, N 19%, Ca 18%"}, {"frequency_cm-1": 374, "symmetry": "A2", "area_percent_of_strongest": 10, "kinetic_energy_and_motion": "N 81%; turns CrN₄ groups"}, {"frequency_cm-1": 386, "symmetry": "B1", "area_percent_of_strongest": 4, "kinetic_energy_and_motion": "N 82%; turns CrN₄ groups"}, {"frequency_cm-1": 396, "symmetry": "A1", "area_percent_of_strongest": 7, "kinetic_energy_and_motion": "N 61%, Cr 16%"}, {"frequency_cm-1": 411, "symmetry": "B2", "area_percent_of_strongest": "<1", "kinetic_energy_and_motion": "N 45%, Mg 34%"}, {"frequency_cm-1": 459, "symmetry": "A1", "area_percent_of_strongest": 19, "kinetic_energy_and_motion": "N 87%; bends CrN₄ groups"}, {"frequency_cm-1": 476, "symmetry": "A2", "area_percent_of_strongest": 66, "kinetic_energy_and_motion": "N 91%; bends CrN₄ groups"}, {"frequency_cm-1": 482, "symmetry": "B1", "area_percent_of_strongest": 41, "kinetic_energy_and_motion": "N 90%; bends CrN₄ groups"}, {"frequency_cm-1": 484, "symmetry": "B2", "area_percent_of_strongest": 4, "kinetic_energy_and_motion": "N 89%; bends CrN₄ groups"}, {"frequency_cm-1": 496, "symmetry": "A1", "area_percent_of_strongest": 10, "kinetic_energy_and_motion": "N 82%; bends CrN₄ groups"}, {"frequency_cm-1": 502, "symmetry": "B2", "area_percent_of_strongest": 1, "kinetic_energy_and_motion": "N 73%, Cr 20%; bends CrN₄ groups"}, {"frequency_cm-1": 527, "symmetry": "B1", "area_percent_of_strongest": 97, "kinetic_energy_and_motion": "N 93%; bends CrN₄ groups"}, {"frequency_cm-1": 529, "symmetry": "A2", "area_percent_of_strongest": 6, "kinetic_energy_and_motion": "N 94%; bends CrN₄ groups"}, {"frequency_cm-1": 566, "symmetry": "A1", "area_percent_of_strongest": 19, "kinetic_energy_and_motion": "N 79%; bends CrN₄ groups"}, {"frequency_cm-1": 575, "symmetry": "B2", "area_percent_of_strongest": 7, "kinetic_energy_and_motion": "N 83%; bends CrN₄ groups"}, {"frequency_cm-1": 632, "symmetry": "B1", "area_percent_of_strongest": 3, "kinetic_energy_and_motion": "N 62%, Cr 37%; stretches Cr–N antisymmetrically"}, {"frequency_cm-1": 705, "symmetry": "A2", "area_percent_of_strongest": 16, "kinetic_energy_and_motion": "N 68%, Cr 31%; stretches Cr–N antisymmetrically"}, {"frequency_cm-1": 717, "symmetry": "A1", "area_percent_of_strongest": 17, "kinetic_energy_and_motion": "N 73%, Cr 26%; stretches Cr–N antisymmetrically"}, {"frequency_cm-1": 743, "symmetry": "B2", "area_percent_of_strongest": 2, "kinetic_energy_and_motion": "N 80%, Cr 19%; stretches Cr–N"}, {"frequency_cm-1": 783, "symmetry": "A1", "area_percent_of_strongest": 6, "kinetic_energy_and_motion": "N 73%, Cr 26%; stretches Cr–N antisymmetrically"}, {"frequency_cm-1": 810, "symmetry": "B2", "area_percent_of_strongest": 4, "kinetic_energy_and_motion": "N 74%, Cr 26%; stretches Cr–N antisymmetrically"}, {"frequency_cm-1": 891, "symmetry": "A1", "area_percent_of_strongest": 100, "kinetic_energy_and_motion": "N 95%; stretches Cr–N"}, {"frequency_cm-1": 907, "symmetry": "B2", "area_percent_of_strongest": 11, "kinetic_energy_and_motion": "N 92%; stretches Cr–N"}], "optical_modes_by_where_symmetry_allows_them": {"Raman": "10A2", "Raman and infrared": "13A1 + 9B1 + 13B2"}, "mean_electronic_permittivity": 5.44}, "structure": {"cell": {"a": 6.875, "b": 6.209, "c": 5.384}, "sites": [["Ca", "4b", 0.2487, 0.1888, 0], ["Mg", "2a", 0, 0.3427, 0.4864], ["Cr", "2a", 0, 0.6689, 0.9769], ["N", "2a", 0, 0.4212, 0.1163], ["N", "2a", 0, 0.6287, 0.6652], ["N", "4b", 0.2193, 0.8111, 0.0455]], "relaxed_in": "r²SCAN", "starting_structure": "a calculated one from the Alexandria database"}, "ground_state": {"method": "r²SCAN", "program": "dft", "energy_above_hull_meV_per_atom": 106, "magnetic_order": "none"}, "notes_on_the_results": {"notes": ["The line at 527 cm⁻¹ is 97% as strong as the strongest, so a small error could make them change places.", "In the vibration at 891 cm⁻¹, with the largest move of an atom taken as 0.1 Å, the first-order changes of length include +0.03 to +0.11 Å for Cr–N (1.70 to 1.79 Å long, and changing most at 1.70), −0.07 to −0.02 Å for Mg–N (2.02 to 2.18 Å long, and changing most at 2.02) and −0.03 to −0.01 Å for Ca–N (2.25 to 2.46 Å long, and changing most at 2.32).", "For the three strongest lines, the sites with at least 15% of the kinetic energy are: N2 (46%), N1 (32%) and N3 (16%) in the A1 line at 891 cm⁻¹; N2 (77%) and N3 (15%) in the B1 line at 527 cm⁻¹; N1 (43%), N3 (27%) and N2 (21%) in the A2 line at 476 cm⁻¹. An element's sites are numbered in the structure's order.", "With a least direct gap of only 1.85 eV in r²SCAN, the Raman strengths are rough, and in our test a gap of 1.2 eV gave ZnO the wrong strongest line. They grow fast as a gap narrows, so any error in the gap shows in them, and a laser of 2.33 eV that is near the real gap, or above it, gives other strengths, by resonance.", "Polar modes are given at their transverse frequencies, with only the Raman area that is scattered within about 15 cm⁻¹ of those. Their longitudinal and oblique waves scatter at other frequencies, up to 936 cm⁻¹, and are left out of the lines, the total and the shares.", "The remaining notes are on the crystal's structure and ground state.", "In a separate calculation of its elastic constants at 0 K, a strain lowered the structure's energy, so it came out mechanically unstable. These values are for it undistorted."]}, "run_times": {"this_property": ["r²SCAN DFPT Γ-point phonons, permittivity and Born charges with their ground state (16 atoms, 72 k-points, further k-points of its own for the field's response): 51 s on 16 vCPUs (Intel Xeon).", "r²SCAN DFPT Raman tensors and χ⁽²⁾ with their ground state (16 atoms, 80 k-points, further k-points of its own for the field's response): 68 s on 16 vCPUs (Intel Xeon).", "Together these used 32 vCPU-minutes."]}}